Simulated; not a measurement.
{"formula": "Cd4BeTe5", "space_group": "I-4", "property": "Seebeck coefficient against doping and temperature", "of": {"carriers": "electrons"}, "method": {"name": "Boltzmann equation at a constant relaxation time, on HSE06's bands with spin–orbit coupling, as our own script fitted them to its levels and r²SCAN's", "program": "The DFT code and BoltzTraP2 26.3.1"}, "notes": ["BoltzTraP2 interpolated the bands from 144 k-points that symmetry leaves distinct, and misses further points near the edges by about 1 meV.", "Each mass is that of one parabolic band with as many electrons and the same conductivity or Seebeck coefficient.", "The values without an axis are for grains of all orientations side by side.", "While one sign of carrier conducts, the coefficient depends on how the relaxation time changes with energy, and not on its length. The second set of values has scattering in proportion to the density of states, which in doped crystals missed measurements by more, nearly always falling short, and sometimes had the wrong sign.", "Doping only moves the Fermi level in the static crystal's bands, which is crude at 10²¹ per cm³. Phonon drag and polarons are left out, and whether the crystal can be so doped or so heated isn't calculated.", "The remaining notes are on the crystal's structure and ground state.", "The gap in r²SCAN+rVV10 is typically 20 to 30% too narrow, by our tests.", "With spin–orbit coupling a gap in r²SCAN+rVV10 is usually too narrow, so it needn't be nearer the real one than the gap without."], "caution": "Some of these results are doubtful; see the notes after them.", "values": {"net_doping_per_cm3": [1e+18, 1e+19, 1e+20, 1e+21], "seebeck_coefficient_microvolt_per_K": {"300 K": [-227, -79, -22, null], "600 K": [-317, -141, -45, null], "900 K": [-374, -190, -74, null]}, "seebeck_coefficient_with_scattering_by_density_of_states_microvolt_per_K": {"300 K": [-178, -45, -1, null], "600 K": [-260, -91, -3, null], "900 K": [-311, -129, -8, null]}, "seebeck_coefficient_by_axis_microvolt_per_K": {"a": {"300 K": [-227, -78, -22, null], "600 K": [-317, -141, -45, null], "900 K": [-374, -190, -74, null]}, "c": {"300 K": [-227, -79, -22, null], "600 K": [-317, -141, -45, null], "900 K": [-374, -190, -74, null]}}, "conductivity_over_relaxation_time_1e18_per_ohm_m_s": {"300 K": [0.22, 2.0, 13, null], "600 K": [0.2, 1.9, 13, null], "900 K": [0.18, 1.7, 12, null]}, "conductivity_over_relaxation_time_by_axis_1e18_per_ohm_m_s": {"a": {"300 K": [0.22, 1.9, 13, null], "600 K": [0.2, 1.8, 12, null], "900 K": [0.18, 1.7, 12, null]}, "c": {"300 K": [0.22, 2.0, 13, null], "600 K": [0.2, 1.9, 13, null], "900 K": [0.19, 1.8, 12, null]}}, "undoped_seebeck_coefficient_microvolt_per_K": {"900 K": -570}, "undoped_seebeck_coefficient_with_scattering_by_density_of_states_microvolt_per_K": {"900 K": -932}, "undoped_seebeck_coefficient_by_axis_microvolt_per_K": {"a": {"900 K": -563}, "c": {"900 K": -582}}, "undoped_conductivity_over_relaxation_time_1e18_per_ohm_m_s": {"900 K": 0.00011}, "undoped_conductivity_over_relaxation_time_by_axis_1e18_per_ohm_m_s": {"a": {"900 K": 0.00011}, "c": {"900 K": 0.00011}}, "undoped_carriers_of_each_sign_per_cm3": {"900 K": 490000000000000.0}, "fermi_level_above_the_conduction_band_bottom_eV": {"300 K": [0.01, 0.13, 0.48, null], "600 K": [-0.05, 0.11, 0.47, null], "900 K": [-0.14, 0.07, 0.44, null]}, "conductivity_mass_in_electron_masses": {"300 K": [0.13, 0.14, 0.22, null], "600 K": [0.14, 0.15, 0.23, null], "900 K": [0.15, 0.16, 0.23, null]}, "seebeck_mass_in_electron_masses": {"300 K": [0.12, 0.13, 0.15, null], "600 K": [0.13, 0.13, 0.16, null], "900 K": [0.13, 0.14, 0.18, null]}, "highest_power_factor_over_relaxation_time_1e10_W_per_m_K2_s": {"300 K": 1.4, "600 K": 3.7, "900 K": 7.1}, "doping_at_that_power_factor_per_cm3": {"300 K": 3e+18, "600 K": 1e+19, "900 K": 1e+20}, "seebeck_coefficient_at_that_power_factor_microvolt_per_K": {"300 K": -138, "600 K": -136, "900 K": -71}, "with_a_coefficient_of_at_least_100_microvolt_per_K": {"highest_power_factor_over_relaxation_time_1e10_W_per_m_K2_s": {"900 K": 6.7}, "doping_at_that_power_factor_per_cm3": {"900 K": 2e+19}, "seebeck_coefficient_at_that_power_factor_microvolt_per_K": {"900 K": -134}}, "gap_of_these_bands_eV": 1.68}, "structure": {"cell": {"a": 9.977, "c": 6.362}, "sites": [["Cd", "8g", 0.1027, 0.2914, 0.4993], ["Be", "2a", 0, 0, 0], ["Te", "2c", 0, 0.5, 0.25], ["Te", "8g", 0.0872, 0.817, 0.7801]], "relaxed_in": "r²SCAN+rVV10", "starting_structure": "a calculated one, made by putting other elements into a structure from the Materials Project or the Crystallography Open Database and relaxing it with the learned potential PET-OMat"}, "ground_state": {"method": "r²SCAN+rVV10", "program": "dft", "energy_above_hull_meV_per_atom": 11, "magnetic_order": "none"}, "notes_on_the_results": {"notes": ["The bands are r²SCAN's, corrected by a fit to HSE06's own levels at 36 k-points. Near the edges the fit misses a point that is left out of it by about 1 meV, on average.", "The bands have a gap of 1.68 eV, against a gap of 1.37 eV in r²SCAN with spin–orbit coupling.", "Within 0.3 eV of their bottom, the conduction bands have minima at Γ (one valley).", "The undoped values hang on the gap, and the coefficient above all on the assumption that electrons and holes have the same relaxation time. At 900 K they hold only for a perfect crystal, since a real one's defects can outnumber so few carriers. At 900 K the coefficient can be tens of μV/K off, since the sums count no state over 18 kT from the Fermi level. At 300 and 600 K the gap is too wide for the sums to give them.", "A null Seebeck coefficient at one doping is where the Fermi level would lie over 0.5 eV beyond the gap, which wasn't calculated.", "The highest power factor is sought among the dopings of 10¹⁷ to 10²¹ per cm³ that give the coefficient the carriers' own sign, and leave the Fermi level within 0.5 eV of the gap. At 900 K it is still rising at one of those limits. At 900 K its coefficient is under 100 μV/K in size, so the carriers' own conduction of heat would leave a poor thermoelectric."], "on_the_method": {"known_error": "In our only tests with gaps over 1 eV in r²SCAN, on three oxides and TiCoSb, whose gaps reach 2.2 eV, it fell short of all 14 measured coefficients, typically by a third."}}, "run_times": {"this_property": ["r²SCAN single point, 2 runs (10 atoms): 14 s (32 k-points) and 29 s (160 k-points) on 4 vCPUs (Intel Xeon).", "r²SCAN single point with band energies, 2 runs (10 atoms, 32 k-points): 9 s (bands at 3 k-points) and 16 s (bands at 45 k-points) on 4 vCPUs (Intel Xeon 6975P-C).", "r²SCAN+SOC single point with band energies, 5 runs (10 atoms, 32 k-points): from 18 s (bands at 6 k-points) to 63 s (bands at 67 k-points) on 16 vCPUs (AMD EPYC), summing to 3.0 min.", "Gaussian-process model of a hybrid's correction to the bands, 3 runs: 1 s each on 4 vCPUs (AMD EPYC), summing to 3 s.", "HSE06+SOC single point with band energies, 5 runs (10 atoms, 3×3×3 k-mesh, bands at 6 k-points, light settings): 2.4 to 3.3 min each on 32 vCPUs (AMD EPYC), summing to 14 min.", "BoltzTraP2, band interpolation and Boltzmann transport (10 atoms, 8 bands, 144 irreducible k-points): 6 s on 4 vCPUs (AMD EPYC).", "BoltzTraP2, band interpolation and search for valleys (10 atoms, 8 bands, 144 irreducible k-points): 5 s on 4 vCPUs (AMD EPYC).", "Together these used 8.1 vCPU-hours."]}}